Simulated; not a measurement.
{"formula": "La2O2Se", "space_group": "P-3m1", "property": "large polarons", "method": {"name": "r²SCAN, by Fröhlich's model and Feynman's solution of it, from the band masses, the Born charges and the vibrations at Γ", "program": "dft", "known_error": "In our tests on six simple semiconductors and halides, the electrons' coupling lay within 20% of the value that follows from measurements in five (listed by Devreese, arXiv:cond-mat/0004497) and was half of it in CuCl (whose measured phonon we took from memory), and holes, edges of d or f bands and compounds of Pb, Bi or Po weren't tested."}, "notes": ["Spin–orbit coupling is left out. Where the edge is made of the p, d or f levels of Se, it can change a mass severalfold, and the other values change with the mass.", "Masses are in electron masses, at the polar phonons' energy from each band edge, and α is the Fröhlich coupling. The model leaves out short-range forces, which can trap a carrier whatever its α.", "The remaining notes are on the crystal's structure and ground state.", "The gap in r²SCAN is typically 20 to 30% too narrow, by our tests."], "values": {"electron_frohlich_coupling": null, "electron_polaron_binding_meV": null, "electron_polaron_mass_m_e": null, "hole_frohlich_coupling": 2.52, "hole_polaron_binding_meV": 127, "hole_polaron_mass_m_e": 2.1, "mean_longitudinal_polar_phonon_meV": 49}, "structure": {"cell": {"a": 4.093, "c": 7.172}, "sites": [["La", "2d", "1/3", "2/3", 0.2885], ["O", "2d", "1/3", "2/3", 0.6236], ["Se", "1a", 0, 0, 0]], "relaxed_in": "r²SCAN", "starting_structure": "a measured one from the Crystallography Open Database"}, "ground_state": {"method": "r²SCAN", "program": "dft", "energy_above_hull_meV_per_atom": 0, "magnetic_order": "none"}, "notes_on_the_results": {"notes": ["ε∞ is 5.16 and ε₀ is 16.1, and 1/ε∞ − 1/ε₀, as a mean over directions, is 0.131. The longitudinal polar modes that screen most lie between 23 and 63 meV.", "Electrons, at K: the conductivity mass is 0.95, and α uses ⟨√m⟩² = 0.95. Summed over the polar modes, α is 2.18, and with a mean phonon of 49 meV the length √(ħ/2mω) is 9.1 Å. The polaron is bound by 109 meV, and its mass is 1.4. None of these numbers for the electrons counts as a value, since in r²SCAN another valley at Γ, or a flat stretch of the band, lies within 0.05 eV of their edge, and the model leaves that out.", "Holes, at A: the conductivity mass is 1.2, and α uses ⟨√m⟩² = 1.3, over 2 bands. Summed over the polar modes, α is 2.52, and with a mean phonon of 49 meV the length √(ħ/2mω) is 7.8 Å. The polaron is bound by 127 meV, and its mass is 2.1. With the band's anisotropy, the coupling is taken to add to the polaron's mass as α = 2.78 would in a round band. The bands' mixing, which is left out, would make the polaron heavier. By direction and band, the masses run from about 0.56 to 5.7 or more, so one mass stands for them only roughly."]}, "run_times": {"this_property": ["r²SCAN DFPT Γ-point phonons, permittivity and Born charges with their ground state (5 atoms, 196 k-points, 196-point k-mesh for the density and further k-points of its own for the field's response): 12 s on 16 vCPUs (AMD EPYC).", "r²SCAN single point with band energies, 4 runs (5 atoms, 144 k-points): from 5 s (bands at 70 k-points) to 8 s (bands at 56 k-points) on 4 vCPUs, summing to 24 s.", "Together these used 4.8 vCPU-minutes."]}}